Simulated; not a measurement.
{"formula": "Sr4SeS3", "space_group": "C2/m", "property": "point defect", "of": {"defect": "Se vacancy"}, "method": {"name": "HSE06 supercell at one k-point, with the atoms held where r²SCAN+rVV10 left them after a search in PBEsol, and corrected for its size", "program": "VASP 6.6.1, with our DFT code for the band gap and the permittivities, and pydefect 0.10.1 for the correction", "known_error": "Seven anion vacancies' levels were 0.5 eV from measured ones on average."}, "notes": ["Charges from +2 to 0 were calculated, in a supercell of 48 atoms whose images lie 11.4 Å apart. There, at one mean-value k-point, away from Γ, VASP relaxed six defect structures with PBEsol, and then, with r²SCAN+rVV10, the best at each charge that the defect held. A relaxation stops, often at its first step in the second functional, once it is predicted to gain under 4 meV more in the first or 8 meV in the second, and that gain is counted. One that runs out of steps may have up to 50 meV left. The size correction (after Kumagai and Oba) uses a static permittivity of 10.3.", "The remaining notes are on the crystal's structure and ground state.", "The gap in r²SCAN+rVV10 is typically 20 to 30% too narrow, by our tests."], "caution": "Some of these results are doubtful; see the notes after them.", "structure": {"cell": {"a": 14.241, "b": 4.293, "c": 7.44, "beta": 100.04}, "sites": [["Sr", "4i", 0.1255, 0, 0.3804], ["Sr", "4i", 0.3714, 0, 0.129], ["Se", "2a", 0, 0, 0], ["S", "2d", 0, 0.5, 0.5], ["S", "4i", 0.2514, 0, 0.7491]], "relaxed_in": "r²SCAN+rVV10", "starting_structure": "a calculated one from the Materials Project"}, "values": {"host_band_gap_eV": 3.27, "stable_charges": [2, 1, 0], "further_charges_may_be_stable": true, "transition_levels": [{"charges": "+2/+1", "above_valence_band_eV": 1.62, "below_conduction_band_eV": 1.66}, {"charges": "+1/0", "above_valence_band_eV": 2.75, "below_conduction_band_eV": 0.52}]}, "ground_state": {"method": "r²SCAN+rVV10", "program": "our DFT code", "energy_above_hull_meV_per_atom": 5, "magnetic_order": "none"}, "notes_on_the_results": {"notes": ["VASP then ran HSE06 on three of the defect's structures and on the perfect cell, with the atoms held. Those are the states that were stable in r²SCAN or might become so, and the hybrid hasn't tested any other charge. The valence-band top is the perfect cell's highest level, moved by r²SCAN's step from its k-point to the true top, and the gap of 3.3 eV is HSE06's by our DFT code.", "As the Fermi level rises through the gap, the defect's charge goes from +2 to +1, then 0. (+2/+1) lies 1.62 eV above the valence-band top and 1.66 eV below the conduction-band bottom. (+1/0) lies 2.75 eV above the valence-band top and 0.52 eV below the conduction-band bottom. No negative state was found to be stable in the gap.", "Counting from the valence-band top, the study from r²SCAN+rVV10's energies, in the same gap, has (+2/+1) at 1.49 eV; (+1/0) at 2.76 eV.", "At a charge of +2, its 6 nearest Sr (at first 3.08 Å away) move about 0.2 Å outwards. At a charge of +1, with one unpaired electron and 65% of the atoms' spin on six Sr, its 6 nearest Sr (at first 3.08 Å away) move about 0.05 Å outwards. At a charge of 0, its 6 nearest Sr (at first 3.08 Å away) move about 0.05 Å inwards.", "No run was made at a negative charge, since the search stops where PBEsol shows no level of the defect's own for more electrons, so such a state isn't ruled out.", "HSE06 often makes so wide a gap too narrow, by a few tenths of an eV or, in the widest, by over 2 eV, so levels may lie further from one edge or both than is given, and one just inside the true gap may be missed."]}, "run_times": {"this_property": ["Our DFT code, r²SCAN single point, 2 runs (8 atoms): 8 s (48 k-points) and 12 s (200 k-points) on 4 vCPUs (AMD EPYC).", "Our DFT code, r²SCAN single point with band energies, 3 runs (8 atoms, 48 k-points): from 8 s (bands at 15 k-points) to 19 s (bands at 97 k-points) on 4 vCPUs (AMD EPYC), summing to 37 s.", "Our DFT code, HSE06 single point (8 atoms, 48 k-points): 23 s on 16 vCPUs (AMD EPYC).", "Our DFT code, r²SCAN single point with band energies (8 atoms, 80 k-points, bands at 4 k-points): 8 s on 4 vCPUs (AMD EPYC 9R45).", "Our DFT code, r²SCAN DFPT Γ-point phonons, permittivity and Born charges with their ground state (8 atoms, 48 k-points, further k-points of its own for the field's response): 2.2 min on 4 vCPUs (Intel Xeon Platinum 8488C).", "pydefect, finite-size charge corrections, 8 runs: 1 to 4 s each on 4 vCPUs, summing to 20 s.", "Its runs, timed or not, include those on the perfect crystal, and the semilocal search for the defect's structures."]}}